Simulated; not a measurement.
{"reaction": "[Ga(H₂O)₆]³⁺ + C₃H₆NO₂⁻ ⇌ [Ga(C₃H₇NO₂)(OH)(H₂O)₄]²⁺ + H₂O", "what": "Binding of C₃H₆NO₂⁻, to give Ga(III) with 1 × β-alaninate, at a net charge of +2", "ligand": {"name": "β-alaninate", "as_a_neutral_molecule": "C₃H₇NO₂", "SMILES_without_its_movable_protons,_and_with_its_donors_numbered": "[NH2:1]CCC([O-:2])=[O:3]"}, "about": "An equilibrium in water at 25 °C and infinite dilution, of the sort that decides what wet etches, cleans and polishes dissolve and keep in solution. A complex here has one central atom, and is given in its lowest form found, with whatever number of bound waters that has. Ions and ligands are crossed to fill series, so many of these species would really precipitate, polymerise or react further, or form too slowly to be seen, and none of that is considered.", "series": ["Binding of C₃H₆NO₂⁻, to give M(III) with 1 × β-alaninate, at a net charge of +2", "Binding of L, with a charge of −1, to give Ga(III) with 1 × L, at a net charge of +2", "Binding of C₃H₆NO₂⁻, to give Ga(III) with n × β-alaninate, at a net charge of +3 − n"], "method": {"solvent": "There are two models of the water, both inside a continuum. The fuller one gives each solute 12 explicit outer waters, beyond any that are bound to its centre. The other has no outer waters. The continuum has no hydrogen bonds, and hydrates small or highly charged ions too weakly, so without outer waters a reaction that neutralises charge is often too favourable by many powers of ten.", "structures": "The learned potential OrbMol-v2, with a cheap continuum and corrections from DFT, searched the number of bound waters, the donors, the protons' places, the shape and the conformation. The lowest forms were then relaxed in B3LYP-D4 by PySCF, in C-PCM water with SMD's radii, with def2-SVP on H to F, def2-TZVP on heavier atoms (less the main groups' f functions), and diffuse functions on N, chalcogens and halogens. They were ranked by their free energy in ωB97M-V, the main method, less 8 kJ/mol for each bound water, which is our estimate of its gain from outer waters. The lowest was given outer waters, as were any close second and any likely form with one or two more bound waters, which may last only among outer ones. The lowest of those was then taken, by that method and the potential's vibrations, or by DFT's own where those were in doubt. It's used in every method. The model with no outer waters uses the form from which that cluster was begun, which needn't be its own lowest. Except under its clusters, a species is described below as it is with no outer waters.", "outer_waters": "The learned potential searched about 250 arrangements of the outer waters on that form, and B3LYP-D4 relaxed the whole of the likeliest cluster in which the solute keeps its protons and ligands. Its vibrations are from one-sided differences of DFT's forces, less the potential's estimate of their anharmonic error. A solute X has the chemical potential of X(H₂O)₁₂, less that of (H₂O)₁₂ at a twelfth of the liquid's concentration. One minimum so stands for the liquid's many arrangements. Bound waters may come off as it relaxes, which leaves more than 12 outer ones, and those further ones are subtracted at water's own chemical potential. The solute's conformation isn't searched again among the waters, so it may keep an inner hydrogen bond that they would really open. A free ligand, or an ion with only water's ligands, usually has the mean of two or three independent searches. Any CCSD(T) value with outer waters is ωB97M-V's, plus what CCSD(T) changes in the reaction without them, in which each proton is for this counted as H₃O⁺ less H₂O. There is none if a species has another form among the waters.", "free_energies": "All methods share the terms for nuclear motion: a rigid rotor with B3LYP-D4's unscaled harmonic vibrations, from differences of its forces, with Grimme's free-rotor entropy for modes under about 100 cm⁻¹. Small imaginary wavenumbers, which waters' nearly free turns often give, count as real. The terms include the spin's multiplicity and the symmetry number, which for a complex and its clusters is that of its donors on the nearest ideal polyhedron, halved if it's chiral and its ligand isn't. A linear complex has the whole molecule's, if that is larger. Other forms, conformers and orbital degeneracy aren't counted. Solutes are at 1 mol/L, and water is the pure liquid.", "energies": "Final energies are single points by PySCF, in the def2-TZVPD basis with density fitting, in SMD's continuum of water at 25 °C, with SMD18's radii for Br and I and at least 2 Å for each metal. Elements past Kr have def2's scalar-relativistic core potentials, and there is no other relativity, no spin–orbit coupling and no counterpoise correction. The second continuum is C-PCM, with 1.2 times the van der Waals radii (1.32 Å for H, and at least 2.4 Å for metals) and no surface tensions. The values in a vacuum are on the same structures. There most ions with two or more negative charges don't bind their last electrons, which only the basis holds in. CCSD(T) is a composite estimate of its basis limit in a vacuum, with ωB97M-V's solvation energy added: Hartree–Fock in quadruple zeta, MP2's correlation extrapolated from triple and quadruple zeta (both by PySCF), and Psi4's DLPNO-CCSD(T) less its local MP2 in triple zeta, with its normal cut-offs, but for a tight one on pairs and looser ones on triples. The bases are jun-cc-pV(n+d)Z for H, B to F and Al to Cl, cc-pwCVnZ for the d block, and aug-cc-pwCVnZ less its highest diffuse shell for the heavier p block, with core potentials from Cu on. The d block's outer cores and the heavier p block's d shells are correlated, and other cores are frozen. On 14 small reactions of ours, the local approximation was 0.014 eV (0.6% of their mean size) from canonical CCSD(T) on average, and at most 0.04 eV (3%), and bound every complex a little too weakly.", "water": "With outer waters, a water molecule's chemical potential is the step from (H₂O)₁₂ to (H₂O)₁₃, by the means of about 16 searches of each. Without them, it's that of one molecule in the continuum, at 55.34 mol/L.", "properties": "Charges, spins and Wiberg's bond orders are of ωB97M-V's orbitals in SMD, in intrinsic atomic orbitals that are built on the free atoms' Hartree–Fock orbitals. The frontier levels are that calculation's too, where the lowest empty one is often a diffuse state, and the dipole is about the centre of mass.", "tests": "Of 464 species that were searched again with twice the starts, 13 came out over 14 kJ/mol lower with outer waters, which is 2.5 powers of ten in a constant, and 13 as much higher. The largest fall was 25 kJ/mol. Of 925 searches of outer waters on ions that had several, 1 ended over 25 kJ/mol above their middle one, or the lower of two. Such a stray is left out, but wouldn't be noticed in a complex with a ligand, which nearly always has only one. In 189 reactions with no outer waters, ωB97M-V/def2-QZVPPD was 2.9 kJ/mol from the main method on average (4.2% of their free energies' mean size). In 189 reactions with no outer waters, ωB97M-V by Psi4 was 0.9 kJ/mol from the main method on average (1.3% of their free energies' mean size).", "runs": "The runs below include those on rival forms, whose warnings needn't apply to the forms that are used."}, "results": [{"model": "with 12 outer waters", "equation": "[Ga(H₂O)₆]³⁺ + C₃H₆NO₂⁻ ⇌ [Ga(C₃H₇NO₂)(OH)(H₂O)₄]²⁺ + H₂O", "known_error": "Against 553 binding constants that were measured, or follow from measured constants, ωB97M-V's values with 12 outer waters were 2.5 powers of ten off on average (50% of their mean size), with a mean error of +1.8. The other methods' average misses were: PBE0-D3(BJ) 3.3, r²SCAN-D4 2.9, CCSD(T) 2.5 (on 131). Between like-charged cases that differ only in the ion or the ligand, the 2741 changes were off by 67% of their measured mean size, and 92% of the 1754 of a power of ten or more had the right sign. Within one oxidation state, the 2708 changes were off by 67% of their measured mean size, and 92% of the 1736 of a power of ten or more had the right sign. The check of ωB97M-V, whose marks were 2 powers of ten, 50% and 85%, was missed. For the 172 with a ligand that we class, like this one, as binding by two donors, the mean error was +2.3, with a standard deviation of 1.8. For the 51 with this case's charges, the mean error was +0.3, with a standard deviation of 2.1. For the 7 with this ion, the mean error was +3.3, with a standard deviation of 3.2. Too few have this ligand to give an error for those.", "scatter": "Independent searches of one solute's outer waters scatter by about 6 kJ/mol, which here is a standard deviation of about 1.3 in the value.", "log₁₀ K of binding": {"ωB97M-V": 8.1, "PBE0-D3(BJ)": 8.2, "r²SCAN-D4": 7.5, "CCSD(T)": 9.2}, "agreement": "The 4 methods agree in sign, and span 1.7, or 21% of ωB97M-V's value. They share the structures and the model of the water, whose errors aren't in that spread."}, {"model": "with no outer waters", "equation": "[Ga(H₂O)₆]³⁺ + C₃H₆NO₂⁻ ⇌ [Ga(C₃H₇NO₂)(OH)(H₂O)₄]²⁺ + H₂O", "known_error": "Against 553 binding constants that were measured, or follow from measured constants, ωB97M-V's values with no outer waters were 9.3 powers of ten off on average (185% of their mean size), with a mean error of +9.3. The other methods' average misses were: PBE0-D3(BJ) 10.0, r²SCAN-D4 10.1, LC-ωPBE-D3(BJ) 10.4, CCSD(T) 9.1 (on 188). Between like-charged cases that differ only in the ion or the ligand, the 2741 changes were off by 121% of their measured mean size, and 93% of the 1754 of a power of ten or more had the right sign. Within one oxidation state, the 2708 changes were off by 120% of their measured mean size, and 93% of the 1736 of a power of ten or more had the right sign. The check of ωB97M-V, whose marks were 2 powers of ten, 50% and 85%, was missed. For the 172 with a ligand that we class, like this one, as binding by two donors, the mean error was +9.8, with a standard deviation of 4.6. For the 51 with this case's charges, the mean error was +10.5, with a standard deviation of 5.4. For the 7 with this ion, the mean error was +16.2, with a standard deviation of 8.6. Too few have this ligand to give an error for those.", "log₁₀ K of binding": {"ωB97M-V": 22.5, "PBE0-D3(BJ)": 23.8, "r²SCAN-D4": 24.2, "LC-ωPBE-D3(BJ)": 23.2, "CCSD(T)": 23.7}, "agreement": "The 5 methods agree in sign, and span 1.7, or 8% of ωB97M-V's value. They share the structures and the model of the water, whose errors aren't in that spread.", "in_another_continuum": {"ωB97M-V in C-PCM": 35.2}}], "free_energy's_parts_kJ_per_mol": {"ωB97M-V energy in a vacuum": -1552.7, "ωB97M-V SMD solvation": 1398.1, "B3LYP-D4 nuclear motion, with spin and symmetry": 26.3, "total with no outer waters": -128.4, "ωB97M-V change to the model with outer waters": 82.4, "total with 12 outer waters": -46.0}, "species": [{"species": "[Ga(H₂O)₆]³⁺", "spin": "singlet", "coordination_number": 6, "shape": "octahedral", "bonds_to_the_centre": [{"donor": "H₂O", "B3LYP-D4_lengths_Å": [1.991, 1.992, 1.993, 1.997, 1.997, 1.997], "ωB97M-V_bond_orders": [0.4, 0.4, 0.4, 0.41, 0.41, 0.41]}], "ωB97M-V_charges_e": {"Ga": 1.45, "H₂O, on average": 0.26}, "most_positive_proton": {"on": "O", "ωB97M-V_charge_e": 0.459, "B3LYP-D4_bond_length_Å": 0.974}, "ωB97M-V_levels_eV": {"highest filled": -13.334, "lowest empty": 0.024}, "ωB97M-V_dipole_D": 5.44, "ωB97M-V_SMD_solvation_energy_kJ_per_mol": -2002.0, "CCSD_T1_diagnostic": 0.0099, "B3LYP-D4_zero_point_energy_kJ_per_mol": 399.4, "symmetry_number": 24, "searched": {"relaxations by the learned potential": 264, "constitutions ranked by DFT": 7, "forms that DFT began to relax": 4}, "its_clusters_with_outer_waters": [{"hydrogen_bonds_given_to_the_outer_waters": 12, "hydrogen_bonds_taken_from_them": 1, "ωB97M-V_charge_on_them_e": 1.03, "B3LYP-D4_bonds_to_the_centre_Å": {"H₂O": [1.981, 1.985, 1.989, 1.994, 2.031, 2.034]}, "ωB97M-V_chemical_potential_less_that_with_no_outer_waters_kJ_per_mol": -91.6}, {"hydrogen_bonds_given_to_the_outer_waters": 12, "hydrogen_bonds_taken_from_them": 2, "ωB97M-V_charge_on_them_e": 1.04, "B3LYP-D4_bonds_to_the_centre_Å": {"H₂O": [1.981, 1.982, 1.991, 1.997, 2.013, 2.026]}, "ωB97M-V_chemical_potential_less_that_with_no_outer_waters_kJ_per_mol": -92.7}, {"hydrogen_bonds_given_to_the_outer_waters": 12, "hydrogen_bonds_taken_from_them": 1, "ωB97M-V_charge_on_them_e": 1.04, "B3LYP-D4_bonds_to_the_centre_Å": {"H₂O": [1.988, 1.988, 1.991, 1.993, 2.008, 2.031]}, "ωB97M-V_chemical_potential_less_that_with_no_outer_waters_kJ_per_mol": -103.5}]}, {"species": "C₃H₆NO₂⁻", "spin": "singlet", "most_positive_proton": {"on": "N", "ωB97M-V_charge_e": 0.297, "B3LYP-D4_bond_length_Å": 1.021}, "ωB97M-V_most_negative_donor's_charge_e": -0.79, "ωB97M-V_levels_eV": {"highest filled": -9.236, "lowest empty": 1.227}, "ωB97M-V_dipole_D": 9.16, "ωB97M-V_SMD_solvation_energy_kJ_per_mol": -305.6, "CCSD_T1_diagnostic": 0.0149, "B3LYP-D4_zero_point_energy_kJ_per_mol": 248.9, "symmetry_number": 1, "searched": {"relaxations by the learned potential": 176, "constitutions ranked by DFT": 1, "forms that DFT began to relax": 5}, "its_clusters_with_outer_waters": [{"hydrogen_bonds_given_to_the_outer_waters": 0, "hydrogen_bonds_taken_from_them": 6, "ωB97M-V_charge_on_them_e": -0.46, "ωB97M-V_chemical_potential_less_that_with_no_outer_waters_kJ_per_mol": -20.6}, {"hydrogen_bonds_given_to_the_outer_waters": 0, "hydrogen_bonds_taken_from_them": 6, "ωB97M-V_charge_on_them_e": -0.46, "ωB97M-V_chemical_potential_less_that_with_no_outer_waters_kJ_per_mol": -15.7}, {"hydrogen_bonds_given_to_the_outer_waters": 0, "hydrogen_bonds_taken_from_them": 6, "ωB97M-V_charge_on_them_e": -0.47, "ωB97M-V_chemical_potential_less_that_with_no_outer_waters_kJ_per_mol": -18.3}]}, {"species": "[Ga(C₃H₇NO₂)(OH)(H₂O)₄]²⁺", "spin": "singlet", "coordination_number": 6, "shape": "octahedral", "opposite_each_other": ["H₂O and H₂O", "H₂O and OH", "H₂O and carboxyl O of C₃H₇NO₂"], "bonds_to_the_centre": [{"donor": "carboxyl O of C₃H₇NO₂", "B3LYP-D4_lengths_Å": [1.962], "ωB97M-V_bond_orders": [0.45]}, {"donor": "OH", "B3LYP-D4_lengths_Å": [1.88], "ωB97M-V_bond_orders": [0.61]}, {"donor": "H₂O", "B3LYP-D4_lengths_Å": [2.033, 2.052, 2.056, 2.059], "ωB97M-V_bond_orders": [0.38, 0.36, 0.36, 0.36]}], "ωB97M-V_charges_e": {"Ga": 1.34, "C₃H₇NO₂": 0.33, "H₂O, on average": 0.21, "OH": -0.5}, "the_ligands'_movable_protons_are_on": {"amine N": 1}, "most_positive_proton": {"on": "O", "ωB97M-V_charge_e": 0.448, "B3LYP-D4_bond_length_Å": 0.973}, "ωB97M-V_levels_eV": {"highest filled": -10.728, "lowest empty": 0.319}, "ωB97M-V_dipole_D": 11.12, "ωB97M-V_SMD_solvation_energy_kJ_per_mol": -878.7, "CCSD_T1_diagnostic": 0.0124, "B3LYP-D4_zero_point_energy_kJ_per_mol": 595.4, "symmetry_number": 1, "searched": {"relaxations by the learned potential": 220, "constitutions ranked by DFT": 23, "forms that DFT began to relax": 9}, "other_forms": [{"form": "[Ga(C₃H₇NO₂)(OH)(H₂O)₃]²⁺", "spin": "singlet", "shape": "octahedral", "donors": {"carboxyl O of C₃H₇NO₂": 2, "H₂O": 3, "OH": 1}, "the_ligands'_movable_protons_are_on": {"amine N": 1}, "free_energy_above_it_with_no_outer_waters_kJ_per_mol": {"ωB97M-V": 0.8, "PBE0-D3(BJ)": 5.7, "r²SCAN-D4": 7.6, "LC-ωPBE-D3(BJ)": -0.1}}, {"form": "[Ga(C₃H₆NO₂)(H₂O)₄]²⁺", "spin": "singlet", "shape": "octahedral", "donors": {"amine N of C₃H₆NO₂": 1, "carboxyl O of C₃H₆NO₂": 1, "H₂O": 4}, "free_energy_above_it_with_no_outer_waters_kJ_per_mol": {"ωB97M-V": 2.7, "PBE0-D3(BJ)": 5.5, "r²SCAN-D4": 13.4, "LC-ωPBE-D3(BJ)": -1.9}}], "B3LYP-D4_harmonic_wavenumbers_cm⁻¹": "39 46 67 93 105 114 135 142 157 172 176 183 208 210 229 239 252 271 290 304 314 353 386 395 403 442 462 486 504 524 535 560 643 681 689 698 710 772 832 860 879 957 962 1019 1059 1119 1128 1246 1320 1347 1398 1407 1424 1455 1537 1577 1590 1596 1598 1623 1630 1633 2744 3053 3067 3107 3130 3172 3446 3505 3722 3723 3727 3767 3794 3797 3798 3807", "B3LYP-D4_atoms_Å": "Ga 0.000 0.000 0.000; N 2.744 2.605 -1.091; C 3.772 1.707 -0.480; C 3.880 0.376 -1.216; C 2.568 -0.384 -1.246; O 2.154 -0.901 -2.300; O 1.914 -0.410 -0.132; H 2.760 3.528 -0.640; H 2.929 2.761 -2.091; H 3.485 1.564 0.569; H 4.733 2.235 -0.512; H 4.621 -0.241 -0.681; H 4.242 0.516 -2.244; O 0.293 0.779 1.875; O -0.365 -1.122 -1.655; O 0.169 1.698 -0.791; O -0.230 -1.748 1.058; O -2.034 0.243 0.210; H 1.146 0.547 2.281; H 0.242 1.751 1.893; H 0.532 -1.180 -2.110; H -0.989 -0.727 -2.286; H 1.747 2.233 -0.996; H -0.338 1.779 -1.611; H -0.556 -2.498 0.531; H -0.792 -1.707 1.851; H -2.484 -0.261 0.910; H -2.308 1.171 0.319", "forms_compared_with_outer_waters": {"about": "Each is from its own search, and as DFT left it. Their free energies are by ωB97M-V and the learned potential's vibrations, and are unsure by about 10 kJ/mol. ", "forms": [{"form": "[Ga(C₃H₇NO₂)(OH)(H₂O)₄]²⁺", "spin": "singlet", "shape": "octahedral", "donors": {"carboxyl O of C₃H₇NO₂": 1, "H₂O": 4, "OH": 1}, "the_ligands'_movable_protons_are_on": {"amine N": 1}, "free_energy_kJ_per_mol": 0}, {"form": "[Ga(C₃H₇NO₂)(OH)(H₂O)₃]²⁺", "spin": "singlet", "shape": "octahedral", "donors": {"carboxyl O of C₃H₇NO₂": 2, "H₂O": 3, "OH": 1}, "the_ligands'_movable_protons_are_on": {"amine N": 1}, "free_energy_kJ_per_mol": 27}]}, "its_clusters_with_outer_waters": [{"hydrogen_bonds_given_to_the_outer_waters": 10, "hydrogen_bonds_taken_from_them": 4, "ωB97M-V_charge_on_them_e": 0.51, "B3LYP-D4_bonds_to_the_centre_Å": {"carboxyl O of C₃H₇NO₂": [2.027], "OH": [1.908], "H₂O": [2.011, 2.012, 2.047, 2.053]}, "ωB97M-V_chemical_potential_less_that_with_no_outer_waters_kJ_per_mol": -40.8}], "the_first_cluster's_B3LYP-D4_atoms_Å": "Ga 0.000 0.000 0.000; N 2.734 2.664 -1.361; C 3.773 1.871 -0.650; C 3.937 0.472 -1.241; C 2.643 -0.319 -1.239; O 2.232 -0.875 -2.279; O 1.993 -0.344 -0.129; H 2.641 3.603 -0.932; H 2.966 2.778 -2.373; H 3.485 1.825 0.407; H 4.723 2.418 -0.724; H 4.666 -0.072 -0.618; H 4.337 0.515 -2.263; O 0.310 1.048 1.738; O -0.341 -1.186 -1.633; O 0.192 1.579 -1.053; O -0.099 -1.663 1.127; O -1.990 0.243 0.177; H 1.216 0.877 2.121; H 0.229 2.023 1.564; H 0.560 -1.262 -2.050; H -0.882 -0.649 -2.272; H 1.780 2.220 -1.291; H -0.318 1.508 -1.879; H -0.790 -2.317 0.808; H -0.349 -1.465 2.065; H -2.484 -0.302 0.855; H -2.287 1.185 0.284; O -0.138 3.501 0.690; H -0.024 2.897 -0.102; H 0.575 4.169 0.602; O -2.121 -3.272 0.517; H -2.383 -3.215 -0.415; H -2.726 -2.657 0.995; O -0.991 -0.758 3.530; H -0.648 0.123 3.288; H -0.635 -0.956 4.410; O -3.243 -1.250 1.983; H -4.141 -0.979 2.290; H -2.626 -1.125 2.735; O 3.013 0.132 -4.721; H 2.737 -0.271 -3.864; H 2.286 -0.051 -5.334; O -1.580 0.641 -3.163; H -2.366 1.171 -2.870; H -1.587 0.653 -4.131; O -3.593 2.231 -2.254; H -4.451 1.789 -2.160; H -3.342 2.495 -1.340; O 3.399 2.784 -4.127; H 3.227 1.848 -4.403; H 2.792 3.320 -4.658; O 2.112 5.108 0.144; H 2.703 5.346 0.876; H 1.954 5.940 -0.329; O -2.760 2.823 0.351; H -1.921 3.298 0.554; H -3.390 3.069 1.046; O 2.771 0.293 2.440; H 2.765 -0.082 1.532; H 2.751 -0.473 3.035; O -5.766 -0.537 2.799; H -5.799 0.339 3.216; H -6.385 -0.474 2.054"}], "run_times": ["a search by a learned potential (OrbMol-v2, with a cheap continuum), with single points by B3LYP-D4 in C-PCM water in PySCF, 3 runs (3 to 22 atoms): 18 to 231 s each on 8 vCPUs (AMD EPYC).", "relaxation of the likeliest forms by B3LYP-D4 in C-PCM water, in PySCF, 3 runs (19 to 28 atoms): 221 to 1,028 s each on 8 vCPUs (AMD EPYC).", "a search by a learned potential (OrbMol-v2, with a cheap continuum), with single points and forces by B3LYP-D4 in C-PCM water in PySCF (22 atoms): 124 s on 8 vCPUs (Intel Xeon).", "relaxation of the likeliest forms by B3LYP-D4 in C-PCM water, in PySCF, 2 runs (3 to 12 atoms): 17 to 199 s each on 4 vCPUs (AMD EPYC).", "vibrations by B3LYP-D4 in C-PCM water, in PySCF, 2 runs (3 to 12 atoms): 5 to 190 s each on 4 vCPUs (AMD EPYC).", "def2-TZVPD single points in PySCF, in four functionals in SMD water, and in ωB97M-V also in C-PCM and a vacuum, 10 runs (3 to 25 atoms): 11 to 991 s each on 4 vCPUs (AMD EPYC, Intel Xeon).", "vibrations by B3LYP-D4 in C-PCM water, in PySCF, 5 runs (19 to 28 atoms): 291 to 1,278 s each on 16 vCPUs (AMD EPYC, Intel Xeon).", "a search of outer waters by a learned potential (OrbMol-v2, with a cheap continuum), 8 runs (48 to 64 atoms): 503 to 1,692 s each on 32 vCPUs (AMD EPYC, Intel Xeon).", "relaxation with outer waters by B3LYP-D4 in C-PCM water, in PySCF, 7 runs (48 to 61 atoms): 413 to 1,029 s each on 16 vCPUs (AMD EPYC, Intel Xeon).", "vibrations with outer waters by B3LYP-D4 in C-PCM water, in PySCF, 12 runs (48 to 64 atoms): 1,542 to 2,804 s each on 32 vCPUs (AMD EPYC, Intel Xeon).", "def2-TZVPD single points in PySCF, in three functionals in SMD water, 6 runs (48 to 55 atoms): 660 to 1,044 s each on 16 vCPUs (AMD EPYC).", "a search by a learned potential (OrbMol-v2, with a cheap continuum), with single points and forces by B3LYP-D4 in C-PCM water in PySCF (28 atoms): 585 s on 16 vCPUs (AMD EPYC).", "def2-TZVPD single points in PySCF, in four functionals in SMD water, and in ωB97M-V also in C-PCM and a vacuum, 3 runs (28 atoms): 514 to 884 s each on 8 vCPUs (AMD EPYC).", "relaxation with outer waters by B3LYP-D4 in C-PCM water, in PySCF (64 atoms): 779 s on 32 vCPUs (AMD EPYC).", "def2-TZVPD single points in PySCF, in three functionals in SMD water, 2 runs (61 to 64 atoms): 917 to 1,012 s each on 32 vCPUs (AMD EPYC)."]}